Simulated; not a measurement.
{"formula": "AsSe6IF6", "space_group": "P2/c", "property": "Bader charges", "method": {"name": "r²SCAN+rVV10, with Bader's analysis of the density", "program": "our DFT code", "known_error": "In our tests on over 100 crystals, our DFT code's and VASP's mean charges of an element differed by 0.01 e in the median, and by about 0.3 e at most, in perchlorates, where our DFT code's match a calculation with all the electrons."}, "notes": ["A Bader charge is not an oxidation state: in a salt it's usually smaller, and in an alloy it also counts how the atoms share the space.", "Our own script averages the atoms' charges, and gives any maximum of the density on a bond between two like atoms of a non-metal or metalloid to those atoms.", "The values leave out spin–orbit coupling.", "The remaining notes are on the crystal's structure and ground state.", "The gap of a halide in r²SCAN+rVV10 is typically 25 to 35% too narrow, by our tests."], "values": {"mean_charges_e": {"As": 3.26, "Se": 0.14, "I": 0.17, "F": -0.71}, "mean_basin_volumes_Å3": {"As": 5.0, "Se": 27.5, "I": 37.7, "F": 15.3}}, "structure": {"cell": {"a": 8.993, "b": 6.889, "c": 11.543, "beta": 120.6}, "sites": [["As", "2a", 0, 0, 0], ["Se", "4g", 0.2277, 0.4255, 0.3794], ["Se", "4g", 0.3247, 0.2491, 0.8862], ["Se", "4g", 0.442, 0.236, 0.3843], ["I", "2f", 0.5, 0.7304, 0.25], ["F", "4g", 0.0597, 0.2185, 0.5884], ["F", "4g", 0.0641, 0.0869, 0.3909], ["F", "4g", 0.2068, 0.094, 0.1049]], "relaxed_in": "r²SCAN+rVV10", "starting_structure": "a measured one from the Crystallography Open Database"}, "ground_state": {"method": "r²SCAN+rVV10", "program": "our DFT code", "energy_above_hull_meV_per_atom": 0, "magnetic_order": "none"}, "notes_on_the_results": {"notes": ["The basins leave out 3% of the cell, where the density is under 0.001 electrons per bohr³."]}, "run_times": {"this_property": ["Our DFT code, r²SCAN+rVV10 single point with Bader charges (28 atoms, 72 k-points): 36 s on 16 vCPUs (AMD EPYC)."]}}